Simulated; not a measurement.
{"formula": "Ni2AuIn", "space_group": "P4/mmm", "property": "electric field gradients and quadrupole couplings", "method": {"name": "r²SCAN", "program": "our DFT code", "known_error": "These runs use's own PAW data, which differ from the ground state's."}, "notes": ["The gradients are for atoms at rest. Vzz is the tensor's principal value of largest size. A coupling is the size of eQVzz/h, for the isotope's tabulated quadrupole moment Q (Stone, IAEA, INDC(NDS)-0833, 2021).", "Spin–orbit coupling is left out, which can move the gradients at and beside Au and In. In our tests it moved some heavy elements' by next to nothing, and Bi's in Bi₂Se₃ by over half."], "caution": "Some of these results are doubtful; see the notes after them.", "structure": {"cell": {"a": 4.004, "c": 3.584}, "sites": [["Ni", "2e", 0, 0.5, 0.5], ["Au", "1a", 0, 0, 0], ["In", "1c", 0.5, 0.5, 0]], "relaxed_in": "r²SCAN", "starting_structure": "a calculated one from the Alexandria database"}, "values": {"sites": {"Ni": {"Vzz_1e21_V_per_m2": -2.61, "asymmetry": 0.62, "isotope": "61Ni", "quadrupole_coupling_size_MHz": 10.2, "highest_NQR_line_MHz": 5.43}, "Au": {"Vzz_1e21_V_per_m2": -11.3, "asymmetry": 0.0, "Vzz_axis": "along c", "isotope": "197Au", "quadrupole_coupling_size_MHz": 149, "highest_NQR_line_MHz": 74.6}, "In": {"Vzz_1e21_V_per_m2": -1.12, "asymmetry": 0.0, "isotope": "115In", "quadrupole_coupling_size_MHz": 20.9, "highest_NQR_line_MHz": 3.48}}}, "ground_state": {"method": "r²SCAN", "program": "our DFT code", "energy_above_hull_meV_per_atom": 44, "magnetic_order": "none"}, "notes_on_the_results": {"notes": ["By Löwdin's projections in our DFT code, Au's d orbitals hold 9.63 electrons, and dxy + dx²−y² − (dxz + dyz)/2 − dz² is −0.04, with z along the axis of Vzz. These counts move charge from anions to cations, so they compare only between sites with like neighbours, and to about 0.03 electron. A positive imbalance makes Vzz more positive, but uneven p orbitals, which aren't counted, often outweigh it.", "The gradient at Au is less sure than the known error says. Those of linear gold(I) were 11 to 38% too small, and those of square-planar gold(III) up to 1.9 mm/s off, most of all where the measured one is near zero.", "The gradient at Ni is less sure than the known error says. In our repeats of gradients over 0.3 × 10²¹ V/m² that passed our other checks, our DFT code's and VASP's sizes differed by over a quarter at 17 of 48 sites of Ni, against 4% of the sites of most other elements.", "At Ni and In, a coarser mesh of k-points may change the gradient by up to a quarter, or by 0.04 × 10²¹ V/m² where it is small."]}, "run_times": {"this_property": ["Our DFT code, r²SCAN single point with electric field gradients (4 atoms, 17,248 k-points): 57 s on 4 vCPUs (Intel Xeon).", "Our DFT code, r²SCAN single point with electric field gradients on a coarser k-mesh as a check (4 atoms, 6,400 k-points): 29 s on 4 vCPUs (Intel Xeon).", "Our DFT code, r²SCAN single point (4 atoms, 3,718 k-points): 28 s on 4 vCPUs (AMD EPYC).", "Together these used 7.6 vCPU-minutes."]}}